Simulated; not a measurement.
{"formula": "Rb2PuI4Br2", "space_group": "C2/m", "property": "band gap", "method": {"name": "HSE06, without phonons or spin–orbit coupling", "program": "dft", "known_error": "We have no test on such magnets, and in our tests on four magnetic dioxides of actinides HSE06 missed the measured gap by 0.3 eV on average."}, "notes": ["Whether the gap is direct is judged in the zone of the magnetic cell, which is twice as large as the crystal's primitive cell and folds its bands.", "Spin–orbit coupling, which is left out, splits a partly filled f shell, and may change this gap markedly.", "The remaining notes are on the crystal's structure and ground state.", "A partly filled 5f shell has several states in r²SCAN, and a calculation can end in one that is up to 0.1 eV per atom above the lowest, with another gap and another ranking of the magnetic orders.", "r²SCAN puts the filled 5f levels of plutonium too high and the empty ones too low, so the real gap may be much wider than r²SCAN's, as it was by 1.5 to 2 eV in our tests of three dioxides.", "r²SCAN+rVV10 can choose the wrong magnetic order, or give one to a crystal that really has none."], "caution": "The crystal's structure or ground state is in some doubt; see the notes after the results.", "structure": {"cell": {"a": 13.739, "b": 8.14, "c": 8.466, "beta": 129.31}, "sites": [["Rb", "4i", 0.2496, 0, 0.7783], ["Pu", "2a", 0, 0, 0], ["I", "8j", 0.0361, 0.2537, 0.2886], ["Br", "4i", 0.2512, 0, 0.1876]], "relaxed_in": "r²SCAN+rVV10", "starting_structure": "a calculated one from the Alexandria database"}, "values": {"band_gap_eV": 1.49, "gap_type": "indirect", "least_direct_gap_eV": 1.55, "band_gap_with_spin_orbit_eV": null}, "ground_state": {"method": "r²SCAN+rVV10", "program": "dft", "energy_above_hull_meV_per_atom": 23, "band_gap_eV": 0.71, "band_gap_with_spin_orbit_eV": 0.83, "magnetic_order": "antiferromagnetic"}, "notes_on_the_results": {"notes": ["HSE06 with spin–orbit coupling isn't set up here for magnets. The change that the coupling makes in r²SCAN+rVV10 would leave a gap of 1.61 eV, but what it does to this partly filled shell there needn't hold in HSE06.", "The remaining notes are on the crystal's structure and ground state.", "The ground state's moments on plutonium are the spins alone, without the orbital moments that spin–orbit coupling brings. The real moments on plutonium, and their order, may be quite different, or they may vanish."]}, "run_times": {"this_property": ["HSE06 single point with band energies, 2 runs (18 atoms, 12 k-points, bands at 9 k-points, spin-polarised): 24 to 29 min each on 32 vCPUs.", "PBEsol+U single point, 2 runs (18 atoms, 4 k-points, spin-polarised): 31 to 69 s each on 4 vCPUs (Intel Xeon).", "PBEsol+U search for the lowest filling of the orbitals (18 atoms, 4 k-points, spin-polarised, light settings): 7.0 min on 4 vCPUs (Intel Xeon).", "Together these used 29 vCPU-hours."]}}